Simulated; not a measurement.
{"formula": "Cu3Ag", "space_group": "P2_1/m", "property": "plasma frequency and Fermi velocity", "method": {"name": "r²SCAN", "program": "The DFT code and BoltzTraP2 26.3.1", "known_error": "In our tests on 28 metals, its plasma frequencies missed the measured ones by 13% in the median and were mostly too high, most of all in the magnets Fe and FeSn, at 1.7 and 2.6 times the measured."}, "notes": ["The sums over the Fermi surface are at 300 K, without spin–orbit coupling. The plasma frequency is Drude's, unscreened. All electrons are taken to have one mean free path λ, which isn't calculated. Correlations that make electrons heavier are left out."], "caution": "Some of these results are doubtful; see the notes after them.", "structure": {"cell": {"a": 5.312, "b": 3.688, "c": 5.911, "beta": 116.43}, "sites": [["Cu", "2e", 0.0647, 0.25, 0.3915], ["Cu", "2e", 0.3103, 0.25, 0.8665], ["Cu", "2e", 0.5766, 0.25, 0.3727], ["Ag", "2e", 0.7992, 0.25, 0.8645]], "relaxed_in": "r²SCAN", "starting_structure": "a calculated one from the Open Quantum Materials Database"}, "values": {"plasma_frequency_eV": 8.51, "rms_fermi_velocity_1e5_m_per_s": 11.3, "resistivity_times_mean_free_path_1e-16_ohm_m2": 7.88, "lowest_plasma_frequency_eV": 8.33, "highest_plasma_frequency_eV": 8.72, "resistivity_times_mean_free_path_along_best_axis_1e-16_ohm_m2": 7.56, "resistivity_times_mean_free_path_along_worst_axis_1e-16_ohm_m2": 8.17}, "ground_state": {"method": "r²SCAN", "program": "dft", "energy_above_hull_meV_per_atom": 93, "magnetic_order": "none"}, "notes_on_the_results": {"notes": ["The plasma frequency is 8.72 eV along b, 8.48 at 9° from the normal to the ab plane and 8.33 at 9° from a, with a root mean square of 8.51. On their own k-mesh, these sums have 0.28 states per eV and atom at the Fermi level.", "The resistivity times λ is 7.56 × 10⁻¹⁶ Ω m² along b, 7.92 at 7° from [101] and 8.17 at 13° from [10−1], with a harmonic mean of 7.88.", "A check of the slopes at some points suggests that the interpolation makes the plasma frequency about 4% too low.", "The remaining notes are on the crystal's structure and ground state.", "Another structure of this formula, one from OQMD in space group P4/nmm, lies 36 meV per atom below the crystal."]}, "run_times": {"this_property": ["r²SCAN single point with band energies, 25 runs (8 atoms, 432 k-points): from 10 s (bands at 204 k-points) to 22 s (bands at 835 k-points) on 16 vCPUs, summing to 7.0 min.", "BoltzTraP2, band interpolation and Boltzmann transport, 3 runs (8 atoms, 6 bands): from 11 s (536 irreducible k-points) to 17 s (1,470 irreducible k-points) on 4 vCPUs (AMD EPYC), summing to 40 s.", "BoltzTraP2, band interpolation and Boltzmann transport, 2 runs (8 atoms, 6 bands): 47 s (4,176 irreducible k-points) and 6.1 min (11,298 irreducible k-points) on 32 vCPUs (Intel Xeon).", "Together these used 5.6 vCPU-hours."]}}